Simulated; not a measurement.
{"formula": "PdGeO4", "space_group": "C2/m", "property": "point defect", "of": {"defect": "Ge on Pd's site"}, "method": {"name": "HSE06 supercell at one k-point, with the atoms held where r²SCAN+rVV10 left them after a search in PBEsol, and corrected for its size", "program": "VASP 6.6.1, with our DFT code for the band gap and the permittivities, and pydefect 0.10.1 for the correction", "known_error": "This sort of defect wasn't checked systematically, but donors' levels deeper than 0.1 eV were 0.3 eV from measured ones on average, and anion vacancies' 0.5 eV; it binds localised holes less deeply than our study in r²SCAN, by up to 2 eV in the widest gaps."}, "notes": ["Charges from +2 to −2 were calculated, in a supercell of 72 atoms whose images lie 9.9 Å apart. There, at one mean-value k-point, away from Γ, VASP relaxed 15 defect structures with PBEsol, and then, with r²SCAN+rVV10, the best at each charge that the defect held. A relaxation stops, often at its first step in the second functional, once it is predicted to gain under 4 meV more in the first or 8 meV in the second, and that gain is counted. One that runs out of steps may have up to 50 meV left. The size correction (after Kumagai and Oba) uses a static permittivity of 3.7 to 14.9 by axis.", "An electron that might trap itself beside it wasn't sought. Only the nearest neighbours are listed, so longer bonds may be left out.", "In such a compound of Pd, HSE06's gap may be too wide as well as too narrow, and the levels' depths err with it.", "The remaining notes are on the crystal's structure and ground state.", "In our tests on compounds of Rh, Ir, Pd, Pt or Au with oxygen or a halogen, the gap in r²SCAN+rVV10 was typically 30 to 50% narrower than HSE06's, which may itself be too wide."], "values": {"host_band_gap_eV": 3.11, "stable_charges": [0], "transition_levels": []}, "structure": {"cell": {"a": 8.943, "b": 2.937, "c": 5.132, "beta": 101}, "sites": [["Pd", "2a", 0, 0, 0], ["Ge", "2d", 0, 0.5, 0.5], ["O", "4i", 0.1097, 0, 0.3792], ["O", "4i", 0.3891, 0, 0.1441]], "relaxed_in": "r²SCAN+rVV10", "starting_structure": "a calculated one from the Alexandria database"}, "ground_state": {"method": "r²SCAN+rVV10", "program": "our DFT code", "energy_above_hull_meV_per_atom": 95, "magnetic_order": "none"}, "notes_on_the_results": {"notes": ["VASP then ran HSE06 on two of the defect's structures and on the perfect cell, with the atoms held. Those are the states that were stable in r²SCAN or might become so, and the hybrid hasn't tested any other charge. The valence-band top is the perfect cell's highest level, moved by r²SCAN's step from its k-point to the true top, and the gap of 3.1 eV is HSE06's by our DFT code.", "The defect is neutral at every Fermi level, with no level found in the gap. No positive state was found to be stable in the gap (though the crossing (+1/0) lies only 0.01 eV inside the valence band). No negative state was found to be stable in the gap.", "Counting from the valence-band top, the study from r²SCAN+rVV10's energies, in the same gap, has (+1/0) at 0.05 eV. That study's energy at a charge of +1 isn't plain r²SCAN's, whose self-interaction tends to spread a carrier. The trapped hole's energy is taken from its orbital, as calculated in the same structure without that carrier.", "At a charge of 0, it has 6 O at 1.92 to 1.95 Å, where Pd had 6 O at 2.00 Å."]}, "run_times": {"this_property": ["Our DFT code, r²SCAN single point, 2 runs (6 atoms): 5 s (128 k-points) and 9 s (648 k-points) on 4 vCPUs (AMD EPYC).", "Our DFT code, r²SCAN single point with band energies, 3 runs (6 atoms, 128 k-points): from 6 s (bands at 45 k-points) to 8 s (bands at 235 k-points) on 4 vCPUs (AMD EPYC), summing to 20 s.", "Our DFT code, HSE06 single point with band energies (6 atoms, 128 k-points, bands at 4 k-points): 43 s on 16 vCPUs (AMD EPYC).", "Our DFT code, r²SCAN single point with band energies (6 atoms, 288 k-points, bands at 4 k-points): 7 s on 4 vCPUs (AMD EPYC).", "Our DFT code, r²SCAN DFPT Γ-point phonons, permittivity and Born charges with their ground state (6 atoms, 240 k-points, further k-points of its own for the field's response): 17 s on 16 vCPUs (AMD EPYC).", "pydefect, finite-size charge corrections, 18 runs: 2 to 7 s each on 4 vCPUs, summing to 51 s.", "Its runs, timed or not, include those on the perfect crystal, and the semilocal search for the defect's structures."]}}